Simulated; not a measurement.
{"fragment": "H2", "formula": "H2", "covered_by": "PF3*, 3 in the cell, or 2.9 a nm²", "face": "Ru(0001)", "about": "Part of a network of reactions for the thermal atomic layer deposition of Ru on itself. The slab was cut from the crystal at rev-vdW-DF2's lattice (a = 2.711, c = 4.276 Å), and is 6.4 Å thick, with its lowest 50% of atoms held. In rev-vdW-DF2's tests of this slab with Cl, CO and an adatom, a finer k-mesh than the energies' moved an energy of adsorption by up to 0.01 eV (0.5%), a wider cell (where the site was the same) by 0.01 eV (0.6%), and more held layers by 0.07 eV (3.3%), where the percentages are of those energies' mean size.", "method": "Plane-wave PAW DFT in our DFT code. rev-vdW-DF2 made the structures and vibrations, from starts that learned potentials proposed, and r²SCAN+rVV10, optB88-vdW and RPBE are single points on those structures. optB88-vdW is close kin to rev-vdW-DF2, so their agreement shows little. RPBE has no dispersion, so it binds large fragments too weakly, to the slab and to each other. A star marks what is adsorbed. Energies are electronic, with no zero-point energy unless they say so. PET-MAD ran with D3 dispersion. The slab is Ru64, with its lowest 32 atoms held, in a cell of 1.02 nm² by 22.5 Å, with a dipole correction. Its k-mesh is 2×2 shifted for structures and 3×3 shifted for energies, which are extrapolated from a Gaussian smearing of 0.2 eV. Each energy had a search for lower electronic states. rev-vdW-DF2's also tested for a magnet, and the other methods have spin only where it found one. In a bond or a structure the slab's atoms are marked (s) and the layer's (l), and z is from the slab's highest atom under the layer alone. Atoms count as bonded within 1.22 times the sum of their covalent radii plus 0.1 Å, and hollows of different stacking aren't told apart. Wavenumbers are with the slab held still, so by the reduced mass the stretch of a bond to one of its atoms is too low, by up to about half where that atom is much the lighter. The layer is held still too, so the stretch of a heavy atom's bond to one of its light atoms can be several times too low. The layer's copies are spectators, and whatever the equation names is added to them. Every structure has that same count, which stay whole on the slab but are arranged anew, and its energy is taken against the layer alone, as its own search arranged it, which needn't be the lowest way. What is added can squeeze the spectators into the rest of a small cell, which can cost more than on a wide face at this coverage. Only a metal atom that is added, bare or in a complex, may bond to spectators, and not if one of its ligands is their like. Any other bond to one counts as another species, and so as another step. Whether such a layer would form, or last at a process's temperature, isn't tested here.", "the_layer_alone_in_rev-vdW-DF2": {"copies_by_their_bonds": {"P to 1 Ru": 3}}, "known_errors": ["Against 9 binding energies of H, O and small molecules on Ru, Rh and Ir, derived from measurements, the mean absolute error was 0.33 eV (29% of the mean size) in rev-vdW-DF2, 0.49 (43%) in r²SCAN+rVV10, 0.33 (29%) in optB88-vdW and 0.29 (25%) in RPBE. In rev-vdW-DF2, all of them were too strong. RPBE's error is mostly that of NH₃ and two alkanes, which it binds too weakly or not at all. In rev-vdW-DF2, 7 differences between them of over 0.2 eV (0.61 on average) were 25% off, and 100% had the right sign. So rev-vdW-DF2 missed our pass mark (0.2 eV and 25%, with differences under 50% off and 85% right in sign). Trends between faces are barely tested. No measured case had a halogen, a precursor or a large ligand, or was on Mo or a compound.", "That check is of clean faces. Among spectators only two values were checked, water's binding among O on Ru and CO's barrier to burning among O on Rh (with 0.44 of a layer, against the measured 0.5), and the mean absolute error was 0.18 eV (20% of the mean size) in rev-vdW-DF2, 0.33 (37%) in r²SCAN+rVV10, 0.18 (21%) in optB88-vdW and 0.27 (30%) in RPBE. These are too few for a pass.", "A lower arrangement may exist. A fragment that is no step's reactant has seldom had such a start.", "Of 161 random states and tops on covered faces, a search twice as long from another seed found one lower by over 0.1 eV for 29 (18%), by 1.12 eV at most, and only a higher one for 25. It found one for 1 of the 2 that had none.", "In 14 random cases with no spin in the narrower cells, VASP's r²SCAN+rVV10 gave the saddles' heights over their two ends within 0.008 eV of this program's on average (1.0% of their mean size), and 0.04 eV at worst."], "search": "The learned potential PET-MAD relaxed 56 starts, and then 32 changes to the lowest. The starts brought the free molecule down onto the layer or into a hole in it, or took its poses from the clean face, so a lower form may lie behind a barrier. Some were set aside, as it left the surface (1 start). Another learned potential relaxed the lowest again. DFT relaxed 5 of the proposed structures.", "reaction": "H2(g) → H2*", "its_energy_eV": {"covered": {"rev-vdW-DF2": -0.54, "r²SCAN+rVV10": -0.7, "optB88-vdW": -0.46, "RPBE": -0.28, "range": "0.42 eV, 85% of their mean size (0.24 eV without RPBE)", "signs": "agree"}, "clean": {"rev-vdW-DF2": -0.52, "r²SCAN+rVV10": -0.69, "optB88-vdW": -0.44, "RPBE": -0.28}}, "rise_from_the_clean_face_eV": {"rev-vdW-DF2": -0.01, "r²SCAN+rVV10": -0.01, "optB88-vdW": -0.02, "RPBE": 0.0, "range": "0.02 eV, of values near zero (0.01 eV without RPBE)", "signs": "too near zero to tell"}, "entrance": "PET-MAD pressed the molecule through the layer onto the slab and lifted it off in several ways, and DFT relaxed only the highest point of the lowest one or two, with the height of its centre held and springs that keep its bonds from stretching far, which can raise it. A point whose layer then moved by over 0.8 Å is passed over, so the easiest way in may be lower. It lay 4.7 Å from the slab, and at -0.01 eV against the free molecule in rev-vdW-DF2. So no clear barrier over the gas was seen, but the potential may hide one further in.", "in_rev-vdW-DF2": {"bonded": "H to 1 Ru (×2)", "bonded_on_the_clean_face": "H to 1 Ru (×2)", "bonds_to_the_slab_Å": {"H1–Ru(s)": [1.75], "H2–Ru(s)": [1.74]}, "own_bonds_Å": {"H1–H2": 0.91}, "bader_charge_e": -0.03, "bader_charges_e": {"H1": -0.01, "H2": -0.02}, "work_function_eV": {"the_layer_alone": 5.68, "with_it": 5.56}, "wavenumbers_cm-1": "119 298 336 878 1698 2338", "to_the_nearest_spectators_Å": ["H2–F(l) 3.18", "H1–F(l) 3.18", "H2–F(l) 4.30"], "structure_Å": "H1 0.00 0.00 1.64; H2 0.82 -0.41 1.65; Ru(s) 0.42 -0.22 -0.04; F(l) 3.11 -2.16 2.97; F(l) -2.67 1.12 2.97; F(l) 2.52 3.29 3.01"}, "doubts": ["Some of these results are doubtful; see the notes after them."], "notes_on_the_results": {"doubts": ["On PET-MAD 9 of 40 starts of H2* on the clean face broke up, so it may split as it lands. Its state is only the lowest that stayed whole."]}, "run_times": ["a search for a fragment's layers with the learned potential PET-MAD (96 atoms): 1,696 s on 16 vCPUs (AMD EPYC).", "anneals by molecular dynamics, and relaxations with a learned potential, and not DFT (76 atoms): 89 s on one shared H100.", "relaxations with a learned potential, and not DFT, 2 runs (76 to 78 atoms): 1 to 2 s each on one shared H100.", "rev-vdW-DF2 relaxation of a slab in our DFT code, 9 runs (76 to 78 atoms): 71 to 195 s each on 16 vCPUs (AMD EPYC, Intel Xeon).", "rev-vdW-DF2 single point on a slab in our DFT code, with a search for lower electronic states, 6 runs (76 to 78 atoms): 37 to 569 s each on 16 vCPUs (AMD EPYC, Intel Xeon).", "a search for a fragment's poses with the learned potential PET-MAD (66 atoms): 158 s on 16 vCPUs (AMD EPYC).", "a search for a fragment's poses among spectators with the learned potential PET-MAD (78 atoms): 477 s on 16 vCPUs (AMD EPYC).", "r²SCAN+rVV10 single point on a slab in our DFT code, with a search for lower electronic states, 4 runs (76 to 78 atoms): 126 to 263 s each on 16 vCPUs (AMD EPYC, Intel Xeon).", "optB88-vdW single point on a slab in our DFT code, with a search for lower electronic states, 4 runs (76 to 78 atoms): 47 to 70 s each on 16 vCPUs (AMD EPYC, Intel Xeon).", "RPBE single point on a slab in our DFT code, with a search for lower electronic states, 4 runs (76 to 78 atoms): 32 to 47 s each on 16 vCPUs (AMD EPYC).", "rev-vdW-DF2 force constants of an adsorbate by finite differences in our DFT code (78 atoms): 219 s on 16 vCPUs (AMD EPYC).", "rev-vdW-DF2 relaxation with a molecule's height held in our DFT code, with the learned potential PET-MAD choosing the steps, 2 runs (78 atoms): 65 to 81 s each on 16 vCPUs (AMD EPYC)."]}